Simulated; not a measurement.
{"formula": "Cs2MgPu2Se6", "space_group": "C2/m", "property": "refractive index and optical absorption", "method": {"name": "r²SCAN+rVV10 by independent particles, moved to HSE06's gap, without excitons, local fields, phonons or spin–orbit coupling", "program": "dft", "known_error": "We have no test on magnets, and in our tests on 54 other crystals with direct gaps over 1.2 eV, it missed the refractive index measured below the gap by 3% on average."}, "notes": ["Spin–orbit coupling, which is left out, splits a partly filled f shell, and may change the gap and this spectrum markedly.", "The onsets share the error of HSE06's gap. We have no test on such magnets, and in our tests on four magnetic dioxides of actinides HSE06 missed the measured gap by 0.3 eV on average.", "The remaining notes are on the crystal's structure and ground state.", "A partly filled 5f shell has several states in r²SCAN, and a calculation can end in one that is up to 0.1 eV per atom above the lowest, with another gap and another ranking of the magnetic orders.", "r²SCAN puts the filled 5f levels of plutonium too high and the empty ones too low, so the real gap may be much wider than r²SCAN's.", "With spin–orbit coupling a gap in r²SCAN+rVV10 is usually too narrow, so it needn't be nearer the real one than the gap without.", "r²SCAN+rVV10 can choose the wrong magnetic order, or give one to a crystal that really has none."], "caution": "Some of these results are doubtful; see the notes after them.", "structure": {"cell": {"a": 7.196, "b": 12.161, "c": 8.746, "beta": 104.98}, "sites": [["Cs", "4g", 0, 0.1673, 0], ["Mg", "2c", 0, 0, 0.5], ["Pu", "4h", 0, 0.3334, 0.5], ["Se", "4i", 0.27, 0, 0.3188], ["Se", "8j", 0.2261, 0.1655, 0.6797]], "relaxed_in": "r²SCAN+rVV10", "starting_structure": "a calculated one from the Alexandria database"}, "values": {"refractive_index_at_long_wavelengths": 2.47, "electronic_permittivity": 6.08, "refractive_index_at_589_nm": 2.61, "refractive_index_at_589_nm_by_polarisation": {"along c": 2.32, "along b": 2.72, "perpendicular to the bc plane": 2.77}, "birefringence_at_long_wavelengths": 0.456, "birefringence_at_589_nm": 0.457, "abbe_number": null, "onset_of_direct_absorption_at_1_per_μm_eV": 1.5, "onset_above_band_gap_eV": 0.19, "onset_of_direct_absorption_at_10_per_μm_eV": 1.61, "direct_absorption_at_589_nm_per_μm": 8.0, "efficiency_of_an_ideal_solar_cell_0.5_μm_thick_by_direct_absorption_percent": 27.7}, "ground_state": {"method": "r²SCAN+rVV10", "program": "dft", "energy_above_hull_meV_per_atom": 58, "magnetic_order": "ferromagnetic", "kind_of_order_is_decided_in_this_method": false}, "notes_on_the_results": {"notes": ["Every transition is moved up by 0.84 eV, which makes the least direct gap 1.33 eV, as in HSE06. The band gap in HSE06 is 1.31 eV, and without phonons nothing is absorbed between the two.", "The transition across r²SCAN+rVV10's least direct gap, at Γ, is forbidden or nearly so: its Kane energy 2|p|²/m is under 0.01 eV. The first transition at that point whose mean Kane energy is 1 eV or more lies 2.81 eV higher.", "Some polarisation reaches 1 per μm at 1.48 eV, and at 1.84 eV all of them do, a spread of 0.36 eV. The first polarisation lies along b and the last perpendicular to the ab plane, 90° apart.", "Up to 8 eV, the mean ε₂, smoothed by 0.1 eV, has peaks of 3.1 at 1.7 eV, 3.0 at 2.6 eV and 5.0 at 4.5 eV.", "Light of 589 nm lies above the direct gap, so the index there is the real part of a complex one, which we haven't tested and which can change fast with the wavelength. The mean index doesn't rise from 656 nm to 486, where it is 2.53 and 2.40, so it has no Abbe number.", "Sunlight (AM1.5G) offers 35.7 mA/cm² above the band gap of 1.31 eV, of which a film 500 nm thick on a mirror, with no reflection at its front, absorbs 30.0. With only the radiative loss of a perfect absorber with that gap, a film's efficiency would be 27.7%. That is as uncertain as the absorption near the edge.", "The shift exceeds the gap that it corrects, so the strength of the absorption near the edge is uncertain. Where that absorption is strong, the index is uncertain too, even at long wavelengths. In a magnet one shift for all transitions is crude, and those within an ion's own shell, which colour many such crystals, are missing. With Pu, spin–orbit coupling could lower the edge by anything from almost nothing to about 1.2 eV, and no value from this spectrum is corrected for that. If p, d or f levels of Pu form a band edge, spin–orbit coupling mixes them, which can brighten a weak or forbidden transition, though not one that parity forbids, and can shrink the spread between polarisations. r²SCAN+rVV10 misplaces the f levels of Pu, so the transitions from or to them are unreliable.", "The remaining notes are on the crystal's structure and ground state.", "The ground state's moments on plutonium are the spins alone, without the orbital moments that spin–orbit coupling brings. The real moments on plutonium, and their order, may be quite different, or they may vanish.", "The magnetic order is undecided, since the lowest states are too close to rank with confidence."]}, "run_times": {"this_property": ["HSE06 single point with band energies (11 atoms, 3×3×3 k-mesh, bands at 6 k-points, spin-polarised): 14 min on 16 vCPUs (Intel Xeon).", "PBEsol+U single point, 2 runs (11 atoms, 8 k-points, spin-polarised): 14 s to 2.4 min each on 4 vCPUs (Intel Xeon).", "PBEsol+U search for the lowest filling of the orbitals (11 atoms, 8 k-points, spin-polarised, light settings): 5.7 min on 4 vCPUs (Intel Xeon).", "HSE06 single point with band energies, with its SCF unconverged, 2 runs (11 atoms, 3×3×3 k-mesh, bands at 6 k-points, spin-polarised): 2.0 to 2.8 min each on 16 vCPUs.", "r²SCAN+rVV10 single point with independent-particle optics, 2 runs (11 atoms, 144 k-points, spin-polarised): 2.1 min (1 k-point for the optics, 40 empty bands) and 24 min (88 empty bands, k·p interpolation between the k-points) on 16 vCPUs (Intel Xeon).", "Together these used 12 vCPU-hours."]}}